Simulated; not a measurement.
{"what": "the O 1s XPS line, atom by atom", "series": ["the O 1s line in this stack, by the atom's bonds and depth, with typical atoms of the commonest and the most unlike bondings", "the O 1s line of a film, from that of the β-Ga₂O₃ beside it, by the film", "the O 1s line of O in each bonding at an interface, from that of the β-Ga₂O₃ there, by the stack"], "stack": "amorphous SiO₂ on β-Ga₂O₃(-201)", "model": "The clean cell has 249 atoms and is 10.6 × 10.6 Å in the plane. It repeats 14 Å of β-Ga₂O₃ and 13 Å of amorphous SiO₂, with no vacuum. The periodic stack has 14 Å of β-Ga₂O₃(-201), at its own lattice, and 13 Å of amorphous SiO₂, with two abrupt interfaces and no hydrogen. The glass was melted and quenched between the crystal's faces, with springs to keep the crystal whole, on the learned potential NEP89, and then annealed on the learned potential PET-MAD, while a restraint kept the layers from polarising along the normal. This one was chosen from 8 that r²SCAN relaxed, by their energies, gaps, built-in fields and odd coordinations. r²SCAN aged it by keeping whichever of 210 local disturbances lowered it, and relaxed its atoms and its period. In r²SCAN its highest filled orbital is a tail state, mostly on one O atom. It is one model of many possible local structures. In HSE06 the clean stack has filled states on O up to 0.4 eV over the crystal's valence edge, which can take a hole from a defect.", "method": "XPS binding energies by ΔSCF in VASP 6.6.1, with plane waves to 420 eV and PAW potentials, in the screened hybrid HSE06, the meta-GGA r²SCAN and the GGA PBEsol, each self-consistent. A binding energy is the total energy with one core electron taken from one atom, less the ground state's, with the atoms held. The valence electrons relax about the hole. The hole is spherical and has no spin, and the other core electrons are frozen, so there are no multiplets, spin–orbit splittings, satellites or widths. The structures were relaxed beforehand in our DFT code's HSE06. The runs have the one k-point (¼, ¼, ¼). The electron leaves the cell, and the hole's periodic images are removed by this study's own solution of Komsa and Pasquarello's model, with the layers' calculated optical permittivities. That leaves a lone hole at its nearest interface, with the thick layer on each side going on for ever, and with any layer of under 8.5 Å between them as it is. No layer has free carriers. The PAW files are Ga_d, O and Si_GW. VASP's warning from BRMIX comes once, as a charged cell's run starts from neutral atoms' densities, and is harmless there. Where mixing didn't settle, a run went on by direct minimisation, and any error from FEXCP is that first try's.", "known_errors": "Against measurements, this study's HSE06 values (r²SCAN's at metals) were off on average by 0.32 eV (28.4%) in 55 shifts of atoms at interfaces or defects (with the right sign in 50 of the 51 of 0.3 eV or more), 0.33 eV (12.1%) in 16 shifts between layers (with the right sign in 16 of the 16 of 0.3 eV or more) and 0.42 eV (42% of a typical shift of 1 eV) in 38 lines counted from another element's or from a metal's Fermi level. Our marks are 25% with nine right signs in ten for each of the first two groups, and 0.5 eV for the third. By those, the first misses. Without GeO₂'s values, whose miss led us to change Ge's PAW file, the first group was 0.29 eV (26.6%) off, and the first misses. 49 more measured values have no calculated one. A measured peak's assignment to a bonding is itself often inferred, and some were measured on another shell, as Ga's and Ge's 3d. Of the shifts in the first two groups, O's 12 were 0.50 eV (32.1%) off. As a test of the frozen core, HSE06's shifts between gas molecules were set against all-electron ΔSCF in PySCF: O 1s was, on average over 15 shifts, 0.02 eV (1%) off. In r²SCAN, a cell of twice the area moved six shifts in three clean stacks by up to 0.04 eV (4% of a shift of 1 eV), and a 4 × 4 mesh of k-points by up to 0.01. A shift between two layers includes this model's interface dipole. Its error can only be judged from the band offsets, which have the functional's own error too. In our DFT code's HSE06 its barrier for holes from β-Ga₂O₃ into amorphous SiO₂, as a mean over its interfaces, is 0.39 eV (39%) under the median of 3 laboratories' measurements, which span 0.8 eV.", "conventions": "A shift is positive where the binding energy is higher, and counts from a layer's mean line in the clean stack: O 1s from that of the β-Ga₂O₃. A mean line is that of the layer's regular inner atoms, with their mean initial state and the mean screening of up to three of them. A shift's initial-state part is that of the core's Kohn–Sham level in the ground state, and its final-state part is the rest, which comes from how the hole is screened. Each binding energy is calculated as a difference from the same line in a gas, and put on an absolute scale by the measured O 1s at 539.9 eV in H₂O (as given in Huang, J. Chem. Theory Comput., 20, 7990, 2024). A shift uses no measured value. The valence edge of β-Ga₂O₃ is its bulk's, at the layer's middle in the clean stack, in each functional's own bands, and a crystal's includes spin–orbit coupling. Its distance from this cell's last filled level is our DFT code's, with r²SCAN's for PBEsol. A measurement from the Fermi level is higher by that level's height over the edge. An IAO charge is an atom's charge in our DFT code's intrinsic atomic orbitals, in HSE06, without the hole. Atoms keep their numbers in the clean stack. A depth counts from the plane that divides two layers, which an interface's own atoms can lie on either side of. Interface 1 is β-Ga₂O₃(-201) under amorphous SiO₂. Interface 2 is β-Ga₂O₃(-201) over amorphous SiO₂.", "mean_lines": [{"line": "O 1s", "layer": "β-Ga₂O₃", "inner_atoms": 58, "of_which_a_hole_counts_in_the_mean": 3, "shift_eV": "the zero", "O 1s binding energy from the valence edge of β-Ga₂O₃, eV": {"HSE06": 527.84, "r²SCAN": 528.67, "PBEsol": 529.0}, "standard_deviation_of_their_initial_state_shifts_in_PBEsol_eV": 0.23, "slope_of_the_layer's_initial_state_shifts_along_z_in_PBEsol_eV_per_nm": -0.08, "part of the line that is screening by the other layers, in the continuum model, eV": 0.04}, {"line": "O 1s", "layer": "amorphous SiO₂", "inner_atoms": 39, "of_which_a_hole_counts_in_the_mean": 3, "shift_eV": {"HSE06": 1.44, "r²SCAN": 1.46, "PBEsol": 1.38}, "O 1s binding energy from the valence edge of β-Ga₂O₃, eV": {"HSE06": 529.28, "r²SCAN": 530.13, "PBEsol": 530.38}, "standard_deviation_of_their_initial_state_shifts_in_PBEsol_eV": 0.19, "slope_of_the_layer's_initial_state_shifts_along_z_in_PBEsol_eV_per_nm": -0.15, "part of the line that is screening by the other layers, in the continuum model, eV": -0.08}], "atoms_with_a_hole": [{"atom": "O78", "place": "6.0 Å into the β-Ga₂O₃ from interface 1", "bonds_angstrom": {"Ga39": 1.852, "Ga33": 1.941, "Ga34": 1.946}, "bond_angles_degrees": [104, 123, 123], "iao_charge": -0.76, "O 1s shift, eV": {"HSE06": -0.26, "r²SCAN": -0.25, "PBEsol": -0.24}, "parts_of_PBEsol's_shift_eV": {"initial_state": -0.22, "final_state": -0.02}}, {"atom": "O87", "place": "5.8 Å into the β-Ga₂O₃ from interface 1", "bonds_angstrom": {"Ga40": 1.833, "Ga39": 1.853, "Ga30": 1.921}, "bond_angles_degrees": [112, 123, 124], "iao_charge": -0.76, "O 1s shift, eV": {"HSE06": 0.14, "r²SCAN": 0.13, "PBEsol": 0.13}, "parts_of_PBEsol's_shift_eV": {"initial_state": -0.03, "final_state": 0.16}}, {"atom": "O132", "place": "1.7 Å into the β-Ga₂O₃ from interface 1", "bonds_angstrom": {"Ga57": 1.807, "Ga51": 1.866, "Ga52": 1.94}, "bond_angles_degrees": [109, 116, 133], "iao_charge": -0.79, "O 1s shift, eV": {"HSE06": -0.3, "r²SCAN": -0.3, "PBEsol": -0.26}, "parts_of_PBEsol's_shift_eV": {"initial_state": -0.46, "final_state": 0.2}}, {"atom": "O128", "place": "1.3 Å into the β-Ga₂O₃ from interface 1", "bonds_angstrom": {"Si158": 1.637, "Ga50": 2.037, "Ga51": 2.082}, "bond_angles_degrees": [98, 122, 124], "iao_charge": -0.81, "O 1s shift, eV": {"HSE06": 0.73, "r²SCAN": 0.74, "PBEsol": 0.69}, "parts_of_PBEsol's_shift_eV": {"initial_state": 0.3, "final_state": 0.39}}, {"atom": "O124", "place": "1.0 Å into the β-Ga₂O₃ from interface 1", "bonds_angstrom": {"Si165": 1.663, "Ga46": 2.208, "Ga53": 2.219, "Ga47": 2.266}, "iao_charge": -0.82, "O 1s shift, eV": {"HSE06": 0.45, "r²SCAN": 0.46, "PBEsol": 0.42}, "parts_of_PBEsol's_shift_eV": {"initial_state": 0.21, "final_state": 0.21}}, {"atom": "O227", "place": "1.4 Å into the amorphous SiO₂ from interface 1", "bonds_angstrom": {"Si181": 1.611, "Si165": 1.63}, "bond_angles_degrees": [170], "iao_charge": -0.9, "O 1s shift, eV": {"HSE06": 1.45, "r²SCAN": 1.47, "PBEsol": 1.38}, "parts_of_PBEsol's_shift_eV": {"initial_state": 0.12, "final_state": 1.26}}, {"atom": "O220", "place": "1.5 Å into the amorphous SiO₂ from interface 1", "bonds_angstrom": {"Si174": 1.664, "Si182": 1.701, "Ga59": 2.121}, "bond_angles_degrees": [96, 128, 130], "iao_charge": -0.84, "O 1s shift, eV": {"HSE06": 1.89, "r²SCAN": 1.86, "PBEsol": 1.76}, "parts_of_PBEsol's_shift_eV": {"initial_state": 0.87, "final_state": 0.89}}, {"atom": "O234", "place": "5.6 Å into the amorphous SiO₂ from interface 1", "bonds_angstrom": {"Si159": 1.602, "Si155": 1.613}, "bond_angles_degrees": [139], "iao_charge": -0.93, "O 1s shift, eV": {"HSE06": 1.45, "r²SCAN": 1.47, "PBEsol": 1.39}, "parts_of_PBEsol's_shift_eV": {"initial_state": -0.19, "final_state": 1.58}}, {"atom": "O241", "place": "6.2 Å into the amorphous SiO₂ from interface 1", "bonds_angstrom": {"Si168": 1.618, "Si157": 1.638}, "bond_angles_degrees": [154], "iao_charge": -0.91, "O 1s shift, eV": {"HSE06": 1.59, "r²SCAN": 1.61, "PBEsol": 1.53}, "parts_of_PBEsol's_shift_eV": {"initial_state": 0.05, "final_state": 1.48}}, {"atom": "O231", "place": "6.0 Å into the amorphous SiO₂ from interface 2", "bonds_angstrom": {"Si154": 1.602, "Si170": 1.603}, "bond_angles_degrees": [140], "iao_charge": -0.92, "O 1s shift, eV": {"HSE06": 1.27, "r²SCAN": 1.28, "PBEsol": 1.22}, "parts_of_PBEsol's_shift_eV": {"initial_state": -0.36, "final_state": 1.58}}, {"atom": "O244", "place": "1.5 Å into the amorphous SiO₂ from interface 2", "bonds_angstrom": {"Si160": 1.602, "Ga4": 1.819}, "bond_angles_degrees": [142], "iao_charge": -0.88, "O 1s shift, eV": {"HSE06": -0.04, "r²SCAN": -0.04, "PBEsol": -0.04}, "parts_of_PBEsol's_shift_eV": {"initial_state": -0.89, "final_state": 0.85}}, {"atom": "O122", "place": "1.1 Å into the β-Ga₂O₃ from interface 2", "bonds_angstrom": {"Si172": 1.661, "Ga6": 1.969, "Ga11": 2.288}, "bond_angles_degrees": [92, 106, 133], "iao_charge": -0.84, "O 1s shift, eV": {"HSE06": 0.1, "r²SCAN": 0.11, "PBEsol": 0.06}, "parts_of_PBEsol's_shift_eV": {"initial_state": -0.27, "final_state": 0.33}}, {"atom": "O126", "place": "1.3 Å into the β-Ga₂O₃ from interface 2", "bonds_angstrom": {"Si153": 1.662, "Ga11": 2.047, "Ga15": 2.062, "Ga10": 2.207}, "iao_charge": -0.8, "O 1s shift, eV": {"HSE06": 1.16, "r²SCAN": 1.15, "PBEsol": 1.07}, "parts_of_PBEsol's_shift_eV": {"initial_state": 0.76, "final_state": 0.31}}, {"atom": "O68", "place": "6.1 Å into the β-Ga₂O₃ from interface 2", "bonds_angstrom": {"Ga18": 1.883, "Ga26": 1.979, "Ga32": 2.063, "Ga33": 2.129}, "iao_charge": -0.74, "O 1s shift, eV": {"HSE06": 0.14, "r²SCAN": 0.14, "PBEsol": 0.14}, "parts_of_PBEsol's_shift_eV": {"initial_state": 0.29, "final_state": -0.15}}], "agreement_of_the_functionals_on_those_shifts": {"margin": 0.1, "all methods": {"on_each_atom's_sign": {"agree": 12, "disagree": 0, "too_close_to_tell": 2}, "on_each_pair's_order": {"agree": 85, "disagree": 0, "too_close_to_tell": 6}}, "r²SCAN against HSE06": {"on_each_atom's_sign": {"agree": 12, "disagree": 0, "too_close_to_tell": 2}, "on_each_pair's_order": {"agree": 86, "disagree": 0, "too_close_to_tell": 5}, "mean_difference": 0.00429, "mean_absolute_difference_as_percent_of_the_mean_size": 1.5, "mean_absolute_difference_in_changes_between_atoms_as_percent_of_their_mean_size": 1.7}, "PBEsol against HSE06": {"on_each_atom's_sign": {"agree": 12, "disagree": 0, "too_close_to_tell": 2}, "on_each_pair's_order": {"agree": 85, "disagree": 0, "too_close_to_tell": 6}, "mean_difference": -0.0371, "mean_absolute_difference_as_percent_of_the_mean_size": 5.8, "mean_absolute_difference_in_changes_between_atoms_as_percent_of_their_mean_size": 5.9}}, "PBEsol's initial-state shifts of all the O atoms, with no hole": [{"layer": "β-Ga₂O₃", "bonded_to": "three Ga", "atoms": 64, "mean_eV": -0.17, "range_eV": [-1.18, 0.36]}, {"layer": "β-Ga₂O₃", "bonded_to": "four Ga", "atoms": 20, "mean_eV": 0.25, "range_eV": [-0.32, 0.69]}, {"layer": "amorphous SiO₂", "bonded_to": "three Ga and one Si", "atoms": 3, "mean_eV": 0.47, "range_eV": [0.21, 0.76]}, {"layer": "amorphous SiO₂", "bonded_to": "two Ga and one Si", "atoms": 5, "mean_eV": -0.02, "range_eV": [-0.52, 0.3]}, {"layer": "amorphous SiO₂", "bonded_to": "one Ga and one Si", "atoms": 4, "mean_eV": -0.81, "range_eV": [-0.99, -0.49]}, {"layer": "amorphous SiO₂", "bonded_to": "two Si and one Ga", "atoms": 1, "mean_eV": 0.87}, {"layer": "amorphous SiO₂", "bonded_to": "two Si", "atoms": 59, "mean_eV": -0.14, "range_eV": [-0.62, 0.36]}], "median minutes for one hole on 32 CPUs, with each functional starting from the last one's orbitals": {"PBEsol": 4.6, "r²SCAN": 4.4, "HSE06": 39.6}, "run_times": ["single points of the ground state in VASP, in PBEsol, then r²SCAN, then HSE06 (249 atoms): 2,989 s on 32 vCPUs (AMD EPYC).", "single points with a core hole in VASP, in PBEsol, then r²SCAN, then HSE06, 14 runs (249 atoms): 1,901 to 3,936 s each on 32 vCPUs (AMD EPYC, Intel Xeon)."]}